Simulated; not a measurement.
{"formula": "C20H26CuN4O8", "space_group": "P-1", "property": "orbital make-up of the electronic states", "method": {"name": "r²SCAN+rVV10, with Löwdin's projections of the states", "program": "our DFT code", "known_error": "In our tests on 61 crystals, our DFT code and VASP agreed within 0.05 eV on a centre and 1 point on a share nine times in ten, but another choice of orbitals often changes a share by 10 to 60% of itself, and typically moves a centre by 0.1 eV, or by 0.3 for an early metal's d and 0.7 for a metal's p."}, "notes": ["Our DFT code projects the states on free atoms' orbitals, made orthogonal by Löwdin's method, and our own script averages over energy, so counts and shares are approximate.", "A shell's centre is the mean energy of the middle 80% of its filled states, over all its element's atoms, and its marks are the means around their 10% and 90% points. Its count includes its share of the bonds, so a formally empty shell has one too.", "Energies are from the valence-band top, and states are counted down to −12 eV. A shell may have gaps between its marks, so its centre is a mean and needn't be a level. Weight in a distant band can pull a mark far out, and the centre too.", "The shares of the highest filled and the lowest empty state are means over any states that are degenerate with them. Those within 0.3 eV can differ, since a flatter band nearby can outweigh that state.", "The rest of the states lies in shells that aren't named, such as most elements' outer s, or in no orbital, as between the atoms. Most metals' empty p shells aren't projected on, so their neighbours' counts and shares take in part of that weight.", "The remaining notes are on the crystal's structure and ground state.", "r²SCAN binds monovalent Cu in oxides too weakly against divalent Cu and the metal, by about 0.1 eV for each Cu atom in our test against measurement. So it makes Cu₂O unstable against CuO and Cu, though the real one is stable.", "Without a U, the gap in r²SCAN+rVV10 of a compound with moments on an open d shell can be several times too narrow.", "r²SCAN+rVV10 can choose the wrong magnetic order, or give one to a crystal that really has none."], "caution": "Some of these results are doubtful; see the notes after them.", "structure": {"cell": {"a": 6.056, "b": 7.027, "c": 13.034, "alpha": 89.88, "beta": 104.76, "gamma": 100.8}, "sites": [["N", "2i", 0.0201, 0.7588, 0.4639], ["N", "2i", 0.1995, 0.2237, 0.9662], ["H", "2i", 0.0656, 0.3662, 0.0451], ["H", "2i", 0.2139, 0.3092, 0.6861], ["H", "2i", 0.1248, 0.6782, 0.6163], ["H", "2i", 0.0873, 0.0595, 0.6585], ["H", "2i", 0.2082, 0.0378, 0.2644], ["H", "2i", 0.2347, 0.5726, 0.819], ["H", "2i", 0.306, 0.172, 0.5969], ["H", "2i", 0.233, 0.6712, 0.3763], ["H", "2i", 0.3292, 0.9096, 0.4355], ["H", "2i", 0.3106, 0.7639, 0.1777], ["H", "2i", 0.3285, 0.355, 0.3214], ["H", "2i", 0.3587, 0.7047, 0.5151], ["H", "2i", 0.4764, 0.3671, 0.9166], ["Cu", "1a", 0, 0, 0], ["C", "2i", 0.0237, 0.2837, 0.4427], ["C", "2i", 0.1569, 0.1922, 0.6246], ["C", "2i", 0.2484, 0.7612, 0.4471], ["C", "2i", 0.2777, 0.869, 0.8714], ["C", "2i", 0.3341, 0.7178, 0.8189], ["C", "2i", 0.3529, 0.0608, 0.2284], ["C", "2i", 0.3637, 0.2277, 0.9191], ["C", "2i", 0.4077, 0.0611, 0.8711], ["C", "2i", 0.409, 0.9104, 0.1788], ["C", "2i", 0.484, 0.2489, 0.2298], ["O", "2i", 0.1094, 0.8288, 0.9186], ["O", "2i", 0.1859, 0.4029, 0.0057], ["O", "2i", 0.2112, 0.2794, 0.4217], ["O", "2i", 0.4382, 0.4014, 0.2778]], "relaxed_in": "r²SCAN+rVV10", "starting_structure": "a measured one from the Crystallography Open Database"}, "values": {"filled_shells": {"N 2p": {"electrons_per_atom": 3.1, "centre_eV": -5.77, "lower_mark_eV": -9.3, "upper_mark_eV": -1.3}, "H 1s": {"electrons_per_atom": 0.6, "centre_eV": -6.61, "lower_mark_eV": -10.3, "upper_mark_eV": -3.6}, "Cu 3d": {"electrons_per_atom": 9.3, "centre_eV": -2.72, "lower_mark_eV": -5.2, "upper_mark_eV": -1.3}, "C 2p": {"electrons_per_atom": 2.7, "centre_eV": -5.9, "lower_mark_eV": -9.9, "upper_mark_eV": -1.8}, "O 2p": {"electrons_per_atom": 4.7, "centre_eV": -4.86, "lower_mark_eV": -9.2, "upper_mark_eV": -1.6}}, "shares_within_0.3_eV_of_the_valence_band_top_percent": {"C 2p": 39, "O 2p": 31, "N 2p": 12, "Cu 3d": 12, "H 1s": 1, "the rest": 4}, "shares_within_0.3_eV_of_the_conduction_band_bottom_percent": {"Cu 3d": 55, "O 2p": 21, "N 2p": 9, "C 2p": 3, "H 1s": 2, "the rest": 11}, "shares_of_the_highest_filled_state_percent": {"C 2p": 46, "O 2p": 32, "N 2p": 14, "Cu 3d": 7, "the rest": 2}, "shares_of_the_lowest_empty_state_percent": {"Cu 3d": 55, "O 2p": 20, "N 2p": 9, "C 2p": 3, "H 1s": 2, "the rest": 11}}, "ground_state": {"method": "r²SCAN+rVV10", "program": "our DFT code", "energy_above_hull_meV_per_atom": 241, "magnetic_order": "antiferromagnetic"}, "notes_on_the_results": {"notes": ["What a shell has below the lowest energy that is counted, as in the 2s bands of N, O and F, is left out, so its count can be short. That limit may run through a band here, so the marks and centres of H 1s may depend on it.", "The remaining notes are on the crystal's structure and ground state.", "The crystal's relaxation moved far from the starting structure.", "Its volume ends 8% smaller than in the measured structure from which it began. The calculation leaves out thermal and zero-point expansion."]}, "run_times": {"this_property": ["Our DFT code, r²SCAN+rVV10 single point with density of states (118 atoms, 45 k-points, 200-point k-mesh for the density of states, spin-polarised): 8.5 min on 16 vCPUs (AMD EPYC)."]}}